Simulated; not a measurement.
{"formula": "Mg2CrI6", "space_group": "C2/m", "property": "magnetic ground state among collinear orders", "method": {"name": "r²SCAN+U+rVV10 (U = 1 eV on Cr)", "program": "dft", "known_error": "On oxides and halides with a U in our tests, it told rightly whether a magnet has a net moment or is an antiferromagnet in 158 of 184, missed measured ordered moments by 0.3 μB on average, and gave an order to 10 of 11 that really have none. Its competing phases and elements may have used any of our builds. Put on one zero, their energies agreed within 0.13 meV per atom in nine of ten, but about one magnetic run in fifty ended in another state."}, "notes": ["The moments are spins alone, and a site's is that within a sphere whose radius is about 0.4 of its atom's shortest bond.", "A label such as I3 counts that element's sites, in the structure's order.", "The values with spin–orbit coupling rest on a further run, with no atom moved and the spins started along c. All the others leave it out.", "In our tests on five chlorides and bromides, the gap in r²SCAN with a U was up to 1.5 eV too narrow."], "caution": "Some of these results are doubtful; see the notes after them.", "values": {"magnetic_order": "antiferromagnetic", "kind_of_order_is_decided_in_this_method": true, "net_moment_μB_per_formula_unit": 0.0, "site_moments_μB": {"Cr": [3.75, -3.75], "I3": [0.08, -0.08]}, "with_spin_orbit": {"sizes_of_spin_moments_μB": {"Cr": 3.76}}, "without_it_on_the_same_k_points": {"sizes_of_spin_moments_μB": {"Cr": 3.75}}, "list_of_orders": [{"order": "the ground state's order (spins opposed in none of the Cr–Cr pairs at 4.07 Å, all at 4.18 Å, none at 7.29 Å and none at 20.62 Å)", "energy_meV_per_magnetic_atom": -6.6}, {"order": "spins opposed in none of the Cr–Cr pairs at 4.07 Å, all at 4.18 Å, none at 7.29 Å and all at 20.62 Å", "energy_meV_per_magnetic_atom": -6.6}, {"order": "parallel spins", "energy_meV_per_magnetic_atom": 0}, {"order": "spins opposed in none of the Cr–Cr pairs at 4.07 Å, none at 4.18 Å, none at 7.29 Å and all at 20.62 Å", "energy_meV_per_magnetic_atom": 0.0}, {"order": "spins opposed in all of the Cr–Cr pairs at 4.07 Å, half at 4.18 Å, all at 7.29 Å and none at 20.62 Å", "energy_meV_per_magnetic_atom": 3.1}]}, "structure": {"cell": {"a": 7.288, "b": 4.072, "c": 20.638, "beta": 92}, "sites": [["Mg", "4i", 0.3455, 0, 0.6676], ["Cr", "2a", 0, 0, 0], ["I", "4i", 0.0206, 0, 0.7488], ["I", "4i", 0.3298, 0, 0.4136], ["I", "4i", 0.3632, 0, 0.92]], "relaxed_in": "r²SCAN+U+rVV10 (U = 1 eV on Cr)", "starting_structure": "a calculated one, made by putting other elements into a structure from the Materials Project or the Crystallography Open Database and relaxing it with the learned potential PET-OMat"}, "ground_state": {"method": "r²SCAN+U+rVV10", "program": "dft", "energy_above_hull_meV_per_atom": 5}, "notes_on_the_results": {"notes": ["By their coarse meshes of k-points, the list's energies can be several meV off.", "Spins are parallel out to 4.07 Å, and opposed in all of the Cr–Cr pairs at 4.17 Å. The spins form alternating (100) layers, 3.6 Å apart.", "This is the lowest state found from 11 collinear starts. The list's distances and energies, per Cr, are from rougher runs with fewer k-points, on the structure relaxed from parallel spins. With the two compared states relaxed and with the full k-points, this state lies 6.9 meV per Cr below parallel spins. The list leaves out further states, from +3.2 up.", "The electrons with a U may settle in several states, and this is the lowest that a search found in this cell."]}}